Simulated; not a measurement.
{"formula": "V3Ir", "space_group": "Pm-3n", "property": "the elastic constants, and the bulk, shear and Young's moduli, in HSE06", "method": {"name": "small strains in HSE06, starting from the crystal as relaxed in HSE06", "program": "dft", "run_in": "HSE06", "as_run": ["The DFT code strained the relaxed crystal in HSE06. Its stresses are corrected for a coarse k-mesh by runs of r²SCAN. r²SCAN has next to no gap there, so that correction is rough."], "in_general": "The crystal is relaxed in HSE06, with D3 dispersion if its ground state is in HSE06+D3 or has layers, chains or molecules, and strained slightly along each independent direction, in its magnetic order. Each cell's atoms are relaxed on a coarse k-mesh, and r²SCAN's change of stress on a fine one corrects for that, except in magnetic, correlated or nearly gapless insulators. The moduli are Hill's means at 0 K. The DFT code relaxes the crystal and each strained cell's atoms, and gives the stresses. Our own scripts combine them and fit the constants."}, "caution": "Some of these results are doubtful; see the notes after them.", "structure": {"cell": {"a": 4.73}, "sites": [["V", "6c", 0.25, 0, 0.5], ["Ir", "2a", 0, 0, 0]], "relaxed_in": "HSE06", "starting_structure": "a measured one from the Crystallography Open Database"}, "values": {"bulk_modulus_in_HSE06_in_GPa": 276, "shear_modulus_in_HSE06_in_GPa": 154, "Young's_modulus_in_HSE06_in_GPa": 389}, "notes_on_the_results": {"notes": ["The DFT code strained the relaxed crystal in HSE06. Its stresses are corrected for a coarse k-mesh by runs of r²SCAN. r²SCAN has next to no gap there, so that correction is rough.", "Elastic constants in GPa (atoms relaxed under strains of about 2%): C₁₁ = 549, C₁₂ = 139, C₄₄ = 126.", "A polycrystal, by Hill's mean: bulk modulus 276 GPa, shear modulus 154 GPa, Young's modulus 389 GPa, Poisson's ratio 0.27.", "With 256 k-points on the coarse mesh in place of 108, the bulk and shear moduli are 276 and 154 GPa, and single strains' stiffnesses move by up to 1%.", "Held at the hybrid's lattice and not its own, and with its atoms relaxed, r²SCAN gives a bulk modulus of 276 GPa and a shear modulus of 140 GPa."], "on_the_method": {"caveats": ["With 256 k-points on the coarse mesh in place of 108, the bulk and shear moduli are 276 and 154 GPa, and single strains' stiffnesses move by up to 1%."]}}, "run_times": {"this_calculation": ["r²SCAN relaxation in a fixed cell for the elastic constants, 3 runs (8 atoms, 14×14×14 k-mesh): from 7 s (1 step) to 56 s (4 steps) on 16 vCPUs (AMD EPYC), summing to 1.9 min.", "HSE06 relaxation in a fixed cell for the elastic constants, 2 runs (8 atoms, 108 k-points, 4 steps): 94 s to 4.8 min each on 16 vCPUs.", "r²SCAN single point for the elastic constants, 4 runs (8 atoms): from 3 s (108 k-points) to 11 s (256 k-points) on 4 vCPUs, summing to 28 s.", "r²SCAN single point for the elastic constants, 2 runs (8 atoms, 14×14×14 k-mesh): 11 to 19 s each on 16 vCPUs (AMD EPYC).", "HSE06 single point for the elastic constants, 2 runs (8 atoms, 256 k-points): 59 to 90 s each on 16 vCPUs (AMD EPYC).", "Together these used 3.0 vCPU-hours."]}}